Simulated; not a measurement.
{"formula": "NaNpS2", "space_group": "I4_1/amd", "property": "magnetic ground state among collinear orders", "method": {"name": "r²SCAN", "program": "dft", "known_error": "On compounds of Ce, Yb and the actinides in our tests, it told rightly whether a magnet has a net moment or is an antiferromagnet in 29 of 41, and gave moments to 30 of 43 that have no magnetic order."}, "notes": ["The moments are spins alone, and a site's is that within a sphere whose radius is about 0.4 of its atom's shortest bond.", "The values with spin–orbit coupling rest on a further run, with no atom moved and the spins started along c. All the others leave it out. A small change in an actinide's spin doesn't show that the coupling matters little.", "A partly filled 5f shell has several states in r²SCAN, and a calculation can end in one that is up to 0.1 eV per atom above the lowest, with another gap and another ranking of the magnetic orders.", "The moments on neptunium are the spins alone, without the orbital moment, which opposes the spin and is usually as large or larger. The real moments on neptunium, and their order, may be quite different, or they may vanish.", "r²SCAN puts the filled 5f levels of neptunium too high and the empty ones too low, so the real gap may be much wider than r²SCAN's.", "The ground state's two gaps alone don't show whether spin–orbit coupling has inverted the bands.", "With spin–orbit coupling a gap in r²SCAN is usually too narrow, unless the bands are inverted, so it needn't be nearer the real one than the gap without."], "caution": "Some of these results are doubtful; see the notes after them.", "structure": {"origin_choice": 2, "cell": {"a": 5.67, "c": 11.869}, "sites": [["Na", "4a", 0, 0.75, 0.125], ["Np", "4b", 0, 0.25, 0.375], ["S", "8e", 0, 0.25, 0.1383]], "relaxed_in": "r²SCAN", "starting_structure": "a calculated one from the Alexandria database"}, "values": {"magnetic_order": "ferromagnetic", "kind_of_order_is_decided_in_this_method": false, "net_moment_μB_per_formula_unit": 4.0, "magnetisation_T": 0.49, "site_moments_μB": {"Np": 3.67, "S": -0.04}, "with_spin_orbit": {"sizes_of_spin_moments_μB": {"Np": 3.52}, "net_spin_moment_μB_per_formula_unit": 3.87}, "without_it_on_the_same_k_points": {"sizes_of_spin_moments_μB": {"Np": 3.67}, "net_spin_moment_μB_per_formula_unit": 4.0}, "list_of_orders_from_another_structure_or_filling": [{"order": "spins opposed in half of the Np–Np pairs at 4.09 Å and all at 5.65 Å", "energy_meV_per_magnetic_atom": -163}, {"order": "parallel spins", "energy_meV_per_magnetic_atom": 0}, {"order": "spins opposed in 1/4 of the Np–Np pairs at 4.09 Å and half at 5.65 Å", "energy_meV_per_magnetic_atom": 5.3}, {"order": "spins opposed in 3/4 of the Np–Np pairs at 4.09 Å and half at 5.65 Å", "energy_meV_per_magnetic_atom": 14.7}]}, "ground_state": {"method": "r²SCAN", "program": "dft", "energy_above_hull_meV_per_atom": 7}, "notes_on_the_results": {"notes": ["Opposed spins lay about as low or lower in the rougher runs, and that order may not have been relaxed in the structure by which parallel spins then gained, so the kind of order isn't decided.", "By their coarse meshes of k-points, the list's energies can be several meV off.", "The crystal lies 7 meV per atom above another structure of this formula, one from OQMD in space group R-3m.", "The pairs that S bridges at over 140° are Np–S–Np at 5.67 Å (174°).", "This is the lowest state found from six collinear starts. The list's distances and energies, per Np, are from rougher runs with fewer k-points, on the structure to which parallel spins first relaxed. With the two compared states relaxed and with the full k-points, the best other state lies 16.7 meV per Np higher. The gap depends on the magnetic order: on the k-points of the final runs in r²SCAN, an order with opposed spins at +16.7 meV per Np has a gap about 0.6 eV wider than the given order's. The list leaves out further states, from +68 up. In the list, the state at 0 is a metal.", "Parallel spins gain 186 meV per Np by a distortion that changes the crystal's symmetry, to which an opposed order led. Much of that gain may come from another filling of the f orbitals, and not from the atoms' moves.", "Another order, which lay 5.3 meV per Np above parallel spins in the rougher runs, has no final run on this state's structure. So their lead may be smaller.", "The list is from before parallel spins gained 186 meV per Np, so its differences hold much of that gain, and aren't couplings of the spins."]}}